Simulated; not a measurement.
{"formula": "Ba3CoO5", "space_group": "I4/mcm", "property": "magnetocrystalline anisotropy and orbital moments", "method": {"name": "r²SCAN with spin–orbit coupling, in the projected form, by second variation", "program": "dft", "known_error": "On insulators with first-row d³ or high-spin d⁵ ions in our tests, it missed the measured anisotropy by up to 0.35 meV per magnetic atom. On eight of those in the DFT code, second variation missed by up to 0.13 meV, which was half of that crystal's measured value, and gave the wrong sign for one with a tiny anisotropy. r²SCAN has no unique form for spins that can tilt. On 60 random magnets with small cells, in the DFT code but with older PAW data and coarser k-meshes, the spin–orbit part in its multicollinear form, which we trust less, differed from the projected form's by a median of 21%, and had the other sign for 6. In the projected form, second variation came within 10% of self-consistent runs for 56 of the 58 of those that had both."}, "notes": ["None of the insulators with first-row d³ or high-spin d⁵ ions that we set against measurement had a measured anisotropy over 0.3 meV per magnetic atom. Where the calculated one was larger, PBE and r²SCAN have differed by as much as a factor of two or three.", "The anisotropy is for 0 K, and includes the dipolar energy. We haven't tested the orbital moments against measurements.", "An element's sites are numbered as they come in the structure.", "The remaining notes are on the crystal's structure and ground state.", "In our tests on oxides, the gap in r²SCAN with a U missed measured ones by 0.5 eV on average, and was about as often too wide as too narrow.", "r²SCAN+U can choose the wrong magnetic order, or give one to a crystal that really has none."], "values": {"anisotropy_constant_MJ_per_m3": 0.38, "anisotropy_energy_meV_per_magnetic_atom": 0.37, "easy_axis": "c", "direction_is_clear_of_the_known_error": true, "orbital_moments_μB": {"spins along c": {"Co": 0.042, "O2": 0.002}, "spins along a": {"Co": 0.037, "O2": 0.003}}}, "structure": {"cell": {"a": 7.282, "c": 11.655}, "sites": [["Ba", "4a", 0, 0, 0.25], ["Ba", "8h", 0.1763, 0.6763, 0], ["Co", "4b", 0, 0.5, 0.25], ["O", "4c", 0, 0, 0], ["O", "16l", 0.1382, 0.6382, 0.3434]], "relaxed_in": "r²SCAN+U (U = 2.3 eV on Co)", "starting_structure": "a calculated one from the Materials Project"}, "ground_state": {"method": "r²SCAN+U", "program": "dft", "energy_above_hull_meV_per_atom": 0, "magnetic_order": "antiferromagnetic"}, "notes_on_the_results": {"notes": ["In the calculated order, spins are parallel out to 5.15 Å, and opposed in all of the Co–Co pairs at 5.83 Å and in none at 7.28 Å. The real crystal's pattern can be another.", "Spin–orbit coupling is added to the collinear state by second variation. In r²SCAN the spin moments within atomic spheres are Co ±2.92, O2 ±0.38 μB. This calculation leaves out the U, so its moments and gap differ from the ground state's. The magnetic atoms are taken to be those of Co. Without spin–orbit coupling, and on a rough k-mesh, the gap is about 0.8 eV.", "The easy axis is c. Spins at right angles to it, along a, cost 0.365 meV per magnetic atom more, so K = 0.379 MJ/m³.", "In meV per magnetic atom, the energy along a less that along c is made of +0.42 from spin–orbit coupling in second variation and −0.05 from the dipolar fields between the atoms (without a sample's shape). Half the change in each element's spin–orbit energy is Ba +0.16, Co +0.28, O −0.03. That splits what two elements cause together equally between them, and would add up to the first part if second order were exact.", "Orbital moments are means over a site's atoms, projected on orthogonalised (Löwdin) atomic orbitals, in second variation, and positive where parallel to the atom's spin.", "The dipolar part is summed over the spin density of the run without spin–orbit coupling. It leaves out each atom's field on itself, taking an atom to be all the points that lie nearest to it. With touching spheres as the atoms, it would be −0.06 meV per magnetic atom, in place of −0.05.", "In its projected form, r²SCAN sees the spin density only along the direction that is being tested, so a tilt of the spins away from that direction has no exchange field.", "The finest k-mesh has 256 points, with a smearing of 0.05 eV. The directions are compared by their free energies at that smearing. The PAW data and the cutoff, of 594 eV, are the defaults of the DFT code."]}, "run_times": {"this_property": ["r²SCAN single point (36 atoms, 32 k-points, spin-polarised): 37 s on 8 vCPUs (Intel Xeon).", "NumPy and SciPy, dipolar sum over the spin density: 51 s on 8 vCPUs (Intel Xeon).", "r²SCAN single point with force-theorem magnetic anisotropy, continued from the converged state, 2 runs (36 atoms, 32 k-points, spin-polarised): 2.7 min and 6.9 min (256-point k-mesh for the non-self-consistent bands) on 8 vCPUs (Intel Xeon).", "Together these used 88 vCPU-minutes."]}}